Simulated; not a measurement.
{"formula": "NaAgPb2Br6", "space_group": "R3", "property": "band gap", "method": {"name": "HSE06, without phonons or spin–orbit coupling, but for the values that name the coupling", "program": "dft", "known_error": "In our tests on 56 compounds of Tl, Pb or Bi, HSE06 without spin–orbit coupling missed the measured gap by 0.5 eV on average, and was usually too wide."}, "notes": ["HSE06's band edges were sought on its k-mesh, at points where the ground state's bands lie at or near their edges, and where its own levels pointed to a narrower gap. So a place that symmetry doesn't fix is usually taken from those bands, and is only rough.", "The change that spin–orbit coupling makes to the gap is from HSE06 made self-consistent with it.", "If this is a halide perovskite, its gap with the coupling is far too narrow: in our tests by 0.5 eV with germanium, and in static cubic cells by 1.1 to 2.1 with tin and 1.5 with lead.", "Coordinates of k are in the reciprocal axes of the conventional cell."], "structure": {"cell": {"a": 7.444, "c": 19.88}, "sites": [["Na", "3a", 0, 0, 0], ["Ag", "3a", 0, 0, 0.499], ["Pb", "3a", 0, 0, 0.1947], ["Pb", "3a", 0, 0, 0.6941], ["Br", "9b", 0.0118, 0.3725, 0.7619], ["Br", "9b", 0.024, 0.7086, 0.5937]], "relaxed_in": "r²SCAN+rVV10", "starting_structure": "a calculated one from the Alexandria database"}, "values": {"band_gap_eV": 3.77, "gap_type": "indirect", "valence_top_at": "Γ", "conduction_bottom_at": "zone-boundary point k = (0, 0.5, 1)", "least_direct_gap_eV": 3.93, "least_direct_gap_at": "near k = (0.05, 0.17, 0.06)", "band_gap_with_spin_orbit_eV": 2.82, "gap_type_with_spin_orbit": "indirect, but nearly direct", "least_direct_gap_with_spin_orbit_eV": 2.84}, "ground_state": {"method": "r²SCAN+rVV10", "program": "dft", "energy_above_hull_meV_per_atom": 36, "band_gap_eV": 3.3, "band_gap_with_spin_orbit_eV": 2.36, "magnetic_order": "none"}, "run_times": {"this_property": ["HSE06 single point with band energies, 2 runs (10 atoms, 16 k-points): 13 s (bands at 4 k-points) and 26 s (bands at 2 k-points) on 16 vCPUs.", "HSE06+SOC single point with band energies (10 atoms, 16 k-points, bands at 2 k-points): 2.3 min on 16 vCPUs (Intel Xeon).", "Together these used 47 vCPU-minutes."]}}